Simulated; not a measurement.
{"formula": "Sr(IO3)2·H2O", "space_group": "C2/c", "property": "refractive index and optical absorption", "method": {"name": "r²SCAN by independent particles, moved to HSE06's gap, without excitons, local fields, phonons or spin–orbit coupling", "program": "dft", "known_error": "In our tests on 54 crystals with direct gaps over 1.2 eV, it missed the refractive index measured below the gap by 3% on average, while Abbe numbers were about a quarter too high, and absorption near the edge was often only half the measured."}, "notes": ["Local fields, which are strong in a molecule or a molecular ion, would lower the index most along its bonds, and can halve the birefringence. If p, d or f levels of I form a band edge, spin–orbit coupling mixes them, which can brighten a weak or forbidden transition, though not one that parity forbids, and can shrink the spread between polarisations.", "Coordinates of k are in the reciprocal axes of the conventional cell.", "The remaining notes are on the crystal's structure and ground state.", "The gap in r²SCAN is typically 20 to 30% too narrow, by our tests."], "caution": "Some of these results are doubtful; see the notes after them.", "structure": {"cell": {"a": 13.26, "b": 7.738, "c": 8.906, "beta": 133.09}, "sites": [["Sr", "4e", 0, 0.1589, 0.25], ["H", "8f", 0.0269, 0.2384, 0.8618], ["I", "8f", 0.1889, 0.4674, 0.704], ["O", "4e", 0, 0.8338, 0.25], ["O", "8f", 0.0816, 0.3372, 0.0926], ["O", "8f", 0.1437, 0.0667, 0.621], ["O", "8f", 0.183, 0.4132, 0.5001]], "relaxed_in": "r²SCAN", "starting_structure": "a measured one from the Crystallography Open Database"}, "values": {"refractive_index_at_long_wavelengths": 1.87, "electronic_permittivity": 3.49, "refractive_index_at_589_nm": 1.91, "refractive_index_at_589_nm_by_polarisation": {"along b": 1.85, "at 23° from a": 1.89, "at 66° from c": 1.98}, "birefringence_at_long_wavelengths": 0.122, "birefringence_at_589_nm": 0.134, "abbe_number": 31, "onset_of_direct_absorption_at_1_per_μm_eV": 5.23, "onset_above_band_gap_eV": 0.17, "onset_of_direct_absorption_at_10_per_μm_eV": 5.29, "direct_absorption_at_589_nm_per_μm": 0, "efficiency_of_an_ideal_solar_cell_0.5_μm_thick_by_direct_absorption_percent": 0.0}, "ground_state": {"method": "r²SCAN", "program": "dft", "energy_above_hull_meV_per_atom": 5, "magnetic_order": "none"}, "notes_on_the_results": {"notes": ["Every transition is moved up by 0.95 eV, which makes the least direct gap 5.23 eV, as in HSE06. The band gap in HSE06 is 5.06 eV, and without phonons nothing is absorbed between the two.", "The transition across r²SCAN's least direct gap, at a point near k = (0.36, 0.36, 0), is weak: its Kane energy 2|p|²/m is 0.76 eV, as a mean over polarisations. The first transition at that point whose mean Kane energy is 1 eV or more lies 0.48 eV higher. But absorption is strong just above that gap, so the transition across the least direct gap doesn't describe the edge.", "Some polarisation reaches 1 per μm at 5.23 eV, and at 5.37 eV all of them do, a spread of 0.14 eV. The first polarisation lies at 19° from c and the last along b, 90° apart.", "Up to 12 eV, the mean ε₂, smoothed, has peaks of 4.3 at 6.3 eV, 4.1 at 8.2 eV and 3.3 at 11.0 eV.", "Spin–orbit coupling, which is left out, narrows the least direct gap by 0.05 eV, and may move the onsets by as much.", "The onsets share the error of HSE06's gap. In our tests on crystals other than halides to which it gave 4 to 6 eV, HSE06 missed 14 measured band gaps by 0.4 eV on average, nearly always too narrow, and 28 edges of absorption by as much, either way."]}, "run_times": {"this_property": ["HSE06 single point with band energies (24 atoms, 16 k-points, bands at 4 k-points): 28 s on 16 vCPUs (AMD EPYC).", "r²SCAN single point with independent-particle optics, 2 runs (24 atoms, 60 k-points): 37 s (1 k-point for the optics, 52 empty bands) and 11 min (82 empty bands) on 4 vCPUs (AMD EPYC).", "Together these used 52 vCPU-minutes."]}}